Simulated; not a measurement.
{"series": "The ions of NiCp₂₋ₙHₙ, in the gas", "what_changes": "the number of Cp ligands that H replaces, n", "about": "These values are gathered from the members' own records, and the series may have further members that aren't given here. A pair of members is compared in the methods that have both. The methods disagree on it if two put it in opposite orders, each by more than any stated margin, and it's otherwise too close to tell if one is within that margin. Signs are counted likewise. A percentage is null where the mean size is within the margin. Agreement between methods doesn't show that they're right.", "quantities": [{"quantity": "the vertical ionisation energy, in eV", "methods_and_checks": ["Single points in PySCF, in a triple-zeta basis with diffuse functions (quadruple zeta for CCSD(T)), on ωB97X-D3(BJ) structures, with a shared spin–orbit shift and, unless the value is vertical, zero-point energy. A member may never have been made. The check that follows covers only the members that are marked as within it. On 24 measured vertical ionisation energies of transition metals' compounds (d⁰ and d¹⁰ halides and oxides, metallocenes and two carbonyls), ωB97M-V is off by a mean of 0.22 eV (2.3%), which passes the limit of 5% that was set beforehand, as do its trends."], "members": [{"member": "NiCp2", "note": "It's within the check. ωB97M-V's vertical ionisation energy is 0.42 eV (6%) above the measured value that our check had for this molecule. Either may be at fault. In the reference determinant of B2GP-PLYP-D3(BJ), NiCp2⁺ at the neutral's structure is a mixture of spins (⟨S²⟩ is 1.41, against 0.75 for a pure doublet), which makes B2GP-PLYP-D3(BJ) less sure.", "ωB97M-V": 6.92, "PBE0-D3(BJ)": 6.77, "r²SCAN-D4": 6.45, "B2GP-PLYP-D3(BJ)": 6.96}, {"member": "NiCpH", "note": "In ωB97M-V, NiCpH⁺ at the neutral's structure is a mixture of spins (⟨S²⟩ is 1.04, against 0.75 for a pure doublet), and no energy is corrected for that.", "ωB97M-V": 8.5, "PBE0-D3(BJ)": 8.41, "r²SCAN-D4": 8.15, "B2GP-PLYP-D3(BJ)": 8.71, "CCSD(T)": 8.47}, {"member": "NiH2", "note": "The methods disagree on the spin of NiH2: the singlet is lower in B2GP-PLYP-D3(BJ), by up to 0.54 eV. The relaxed NiH2 is taken as the triplet in every method. In ωB97M-V, NiH2⁺ at the neutral's structure is a mixture of spins (⟨S²⟩ is 1.18, against 0.75 for a pure doublet), and no energy is corrected for that.", "ωB97M-V": 9.94, "PBE0-D3(BJ)": 9.8, "r²SCAN-D4": 9.8, "B2GP-PLYP-D3(BJ)": 9.84, "CCSD(T)": 9.74}], "agreement": {"margin": 0.05, "all methods": {"on_each_member's_sign": {"agree": 3, "disagree": 0}, "on_each_pair's_order": {"agree": 3, "disagree": 0}}, "PBE0-D3(BJ) against ωB97M-V": {"on_each_member's_sign": {"agree": 3, "disagree": 0}, "on_each_pair's_order": {"agree": 3, "disagree": 0}, "mean_difference": -0.127, "mean_absolute_difference_as_percent_of_the_mean_size": 1.5, "mean_absolute_difference_in_changes_between_members_as_percent_of_their_mean_size": 2.0}, "r²SCAN-D4 against ωB97M-V": {"on_each_member's_sign": {"agree": 3, "disagree": 0}, "on_each_pair's_order": {"agree": 3, "disagree": 0}, "mean_difference": -0.32, "mean_absolute_difference_as_percent_of_the_mean_size": 3.8, "mean_absolute_difference_in_changes_between_members_as_percent_of_their_mean_size": 10.9}, "B2GP-PLYP-D3(BJ) against ωB97M-V": {"on_each_member's_sign": {"agree": 3, "disagree": 0}, "on_each_pair's_order": {"agree": 3, "disagree": 0}, "mean_difference": 0.05, "mean_absolute_difference_as_percent_of_the_mean_size": 1.4, "mean_absolute_difference_in_changes_between_members_as_percent_of_their_mean_size": 10.3}, "CCSD(T) against ωB97M-V": {"on_each_member's_sign": {"agree": 2, "disagree": 0}, "on_each_pair's_order": {"agree": 1, "disagree": 0}, "mean_difference": -0.115, "mean_absolute_difference_as_percent_of_the_mean_size": 1.2, "mean_absolute_difference_in_changes_between_members_as_percent_of_their_mean_size": 11.8}}}, {"quantity": "the adiabatic ionisation energy, in eV", "methods_and_checks": ["Single points in PySCF, in a triple-zeta basis with diffuse functions (quadruple zeta for CCSD(T)), on ωB97X-D3(BJ) structures, with a shared spin–orbit shift and, unless the value is vertical, zero-point energy. A member may never have been made. Each ion has the lowest form that any start reached. Other isomers weren't searched for, and may lie lower. The check that follows covers only the members that are marked as within it. On 23 measured adiabatic ionisation energies of transition metals' compounds (small oxides, carbonyls, Cp compounds and three monofluorides), ωB97M-V is off by a mean of 0.22 eV (2.9%), which passes the limit of 5% that was set beforehand, as do its trends."], "members": [{"member": "NiCp2", "note": "It's within the check. ωB97M-V's adiabatic ionisation energy is 0.36 eV (6%) above the measured value that our check had for this molecule. Either may be at fault. In the reference determinant of B2GP-PLYP-D3(BJ), NiCp2⁺ is a mixture of spins (⟨S²⟩ is 1.25, against 0.75 for a pure doublet), which makes B2GP-PLYP-D3(BJ) less sure. Its own record has more doubts.", "ωB97M-V": 6.59, "PBE0-D3(BJ)": 6.47, "r²SCAN-D4": 6.15, "B2GP-PLYP-D3(BJ)": 6.5}, {"member": "NiCpH", "note": "NiCpH⁺ has 1 stretched or broken Ni–H bond (2.72 Å) and 1 new C–H contact at a bonding distance (1.10 Å). So this value isn't comparable with an intact ion's.", "ωB97M-V": 6.96, "PBE0-D3(BJ)": 7.03, "r²SCAN-D4": 7.35, "B2GP-PLYP-D3(BJ)": 6.48, "CCSD(T)": 7.03}, {"member": "NiH2", "note": "NiH2⁺ has 1 new H–H contact at a bonding distance (0.78 Å). So this value isn't comparable with an intact ion's. The methods disagree on the spin of NiH2: the singlet is lower in B2GP-PLYP-D3(BJ), by up to 0.54 eV. The relaxed NiH2 is taken as the triplet in every method.", "ωB97M-V": 7.26, "PBE0-D3(BJ)": 7.37, "r²SCAN-D4": 7.93, "B2GP-PLYP-D3(BJ)": 6.69, "CCSD(T)": 7.19}], "agreement": {"margin": 0.05, "all methods": {"on_each_member's_sign": {"agree": 3, "disagree": 0}, "on_each_pair's_order": {"agree": 2, "disagree": 0, "too_close_to_tell": 1}}, "PBE0-D3(BJ) against ωB97M-V": {"on_each_member's_sign": {"agree": 3, "disagree": 0}, "on_each_pair's_order": {"agree": 3, "disagree": 0}, "mean_difference": 0.02, "mean_absolute_difference_as_percent_of_the_mean_size": 1.4, "mean_absolute_difference_in_changes_between_members_as_percent_of_their_mean_size": 34.3}, "r²SCAN-D4 against ωB97M-V": {"on_each_member's_sign": {"agree": 3, "disagree": 0}, "on_each_pair's_order": {"agree": 3, "disagree": 0}, "mean_difference": 0.207, "mean_absolute_difference_as_percent_of_the_mean_size": 7.2, "mean_absolute_difference_in_changes_between_members_as_percent_of_their_mean_size": 165.7}, "B2GP-PLYP-D3(BJ) against ωB97M-V": {"on_each_member's_sign": {"agree": 3, "disagree": 0}, "on_each_pair's_order": {"agree": 2, "disagree": 0, "too_close_to_tell": 1}, "mean_difference": -0.38, "mean_absolute_difference_as_percent_of_the_mean_size": 5.5, "mean_absolute_difference_in_changes_between_members_as_percent_of_their_mean_size": 71.6}, "CCSD(T) against ωB97M-V": {"on_each_member's_sign": {"agree": 2, "disagree": 0}, "on_each_pair's_order": {"agree": 1, "disagree": 0}, "mean_difference": 0.0, "mean_absolute_difference_as_percent_of_the_mean_size": 1.0, "mean_absolute_difference_in_changes_between_members_as_percent_of_their_mean_size": 46.7}}}, {"quantity": "the adiabatic electron affinity, in eV", "methods_and_checks": ["Single points in PySCF, in a triple-zeta basis with diffuse functions (quadruple zeta for CCSD(T)), on ωB97X-D3(BJ) structures, with a shared spin–orbit shift and, unless the value is vertical, zero-point energy. A member may never have been made. Each ion has the lowest form that any start reached. Other isomers weren't searched for, and may lie lower. The check that follows covers only the members that are marked as within it. On 36 measured adiabatic electron affinities of transition metals' compounds (mostly oxides and carbonyls, with only two halides), ωB97M-V is off by a mean of 0.20 eV (9.8%), which passes the limit of 12% that was set beforehand, as do its trends."], "members": [{"member": "NiCp2", "note": "NiCp2⁻ has 2 stretched or broken Ni–C bonds (2.83, 2.84 Å). So this value isn't comparable with an intact ion's.", "ωB97M-V": 0.64, "PBE0-D3(BJ)": 0.58, "r²SCAN-D4": 0.46, "B2GP-PLYP-D3(BJ)": 1.23}, {"member": "NiCpH", "note": "The double hybrid lies 0.61 eV outside the other functionals' range for this value. Either side may be wrong, as where one determinant describes a species badly.", "ωB97M-V": 1.29, "PBE0-D3(BJ)": 1.16, "r²SCAN-D4": 1.09, "B2GP-PLYP-D3(BJ)": 1.9, "CCSD(T)": 1.32}, {"member": "NiH2", "note": "The methods disagree on the spin of NiH2: the singlet is lower in B2GP-PLYP-D3(BJ), by up to 0.54 eV. The relaxed NiH2 is taken as the triplet in every method. In B2GP-PLYP-D3(BJ) the adiabatic affinity is above the vertical detachment energy, by up to 0.15 eV in electronic energy, which a method's own lowest structures and states couldn't give. These are single points on ωB97X-D3(BJ)'s, so at least one of the two values is poor there.", "ωB97M-V": 1.81, "PBE0-D3(BJ)": 1.7, "r²SCAN-D4": 1.66, "B2GP-PLYP-D3(BJ)": 2.33, "CCSD(T)": 1.87}], "agreement": {"margin": 0.05, "all methods": {"on_each_member's_sign": {"agree": 3, "disagree": 0}, "on_each_pair's_order": {"agree": 3, "disagree": 0}}, "PBE0-D3(BJ) against ωB97M-V": {"on_each_member's_sign": {"agree": 3, "disagree": 0}, "on_each_pair's_order": {"agree": 3, "disagree": 0}, "mean_difference": -0.1, "mean_absolute_difference_as_percent_of_the_mean_size": 8.0, "mean_absolute_difference_in_changes_between_members_as_percent_of_their_mean_size": 6.0}, "r²SCAN-D4 against ωB97M-V": {"on_each_member's_sign": {"agree": 3, "disagree": 0}, "on_each_pair's_order": {"agree": 3, "disagree": 0}, "mean_difference": -0.177, "mean_absolute_difference_as_percent_of_the_mean_size": 14.2, "mean_absolute_difference_in_changes_between_members_as_percent_of_their_mean_size": 4.3}, "B2GP-PLYP-D3(BJ) against ωB97M-V": {"on_each_member's_sign": {"agree": 3, "disagree": 0}, "on_each_pair's_order": {"agree": 3, "disagree": 0}, "mean_difference": 0.573, "mean_absolute_difference_as_percent_of_the_mean_size": 46.0, "mean_absolute_difference_in_changes_between_members_as_percent_of_their_mean_size": 7.7}, "CCSD(T) against ωB97M-V": {"on_each_member's_sign": {"agree": 2, "disagree": 0}, "on_each_pair's_order": {"agree": 1, "disagree": 0}, "mean_difference": 0.045, "mean_absolute_difference_as_percent_of_the_mean_size": 2.9, "mean_absolute_difference_in_changes_between_members_as_percent_of_their_mean_size": 5.8}}}, {"quantity": "the peak of the total cross section for ionisation by electrons, in Å²", "methods_and_checks": ["The binary-encounter-Bethe (BEB) model, on PySCF's Hartree–Fock orbitals with its threshold moved to DFT's ionisation energy, or on G₀W₀'s levels from ωB97X-D3(BJ). Both have core potentials beyond Ne. On 1 measured peak cross section of a transition metal's compound, BEB on Hartree–Fock's levels is off by 0.30 Å² (2.0%), but that is too few to judge."], "members": [{"member": "NiCp2", "BEB on Hartree–Fock's levels": 24.1, "BEB on G₀W₀'s levels": 28.0}, {"member": "NiCpH", "BEB on Hartree–Fock's levels": 13.4, "BEB on G₀W₀'s levels": 15.2}, {"member": "NiH2", "note": "The methods disagree on the spin of NiH2: the singlet is lower in B2GP-PLYP-D3(BJ), by up to 0.54 eV. The relaxed NiH2 is taken as the triplet in every method.", "BEB on Hartree–Fock's levels": 4.13, "BEB on G₀W₀'s levels": 4.45}], "agreement": {"BEB on G₀W₀'s levels against BEB on Hartree–Fock's levels": {"on_each_member's_sign": {"agree": 3, "disagree": 0}, "on_each_pair's_order": {"agree": 3, "disagree": 0}, "mean_difference": 2.01, "mean_absolute_difference_as_percent_of_the_mean_size": 14.5, "mean_absolute_difference_in_changes_between_members_as_percent_of_their_mean_size": 17.9}}}, {"quantity": "the mean static electronic polarisability, in Å³", "methods_and_checks": ["ωB97M-V without its VV10 term, in PySCF, with all electrons in x2c-TZVPPall and diffuse functions. The polarisability is the electronic part alone, from the dipole in small static fields. The check that follows covers only the members that are marked as within it. On 16 measured polarisabilities (of hydrides, halides, three metallocenes and OsO4), ωB97M-V is off by a mean of 0.31 Å³ (3.6%), which passes the limit of 6% that was set beforehand, as do its trends."], "members": [{"member": "NiCp2", "ωB97M-V": 19.1}, {"member": "NiCpH", "ωB97M-V": 11.9}, {"member": "NiH2", "note": "The methods disagree on the spin of NiH2: the singlet is lower in B2GP-PLYP-D3(BJ), by up to 0.54 eV. The relaxed NiH2 is taken as the triplet in every method.", "ωB97M-V": 4.92}]}]}